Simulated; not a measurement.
{"formula": "CeFe2Br8", "space_group": "C2/m", "property": "relaxed structure and formation energy", "method": {"name": "r²SCAN+U+rVV10 (U = 2.5 eV on Fe)", "program": "dft", "known_error": "On oxides and halides with a U in our tests, it missed measured formation enthalpies by 0.03 eV per atom and volumes by 2% on average."}, "notes": ["A learned potential took the relaxation's first steps, and DFT finished it. No distortion of lower symmetry was looked for, except any that an order of spins or orbitals brings, so the crystal may be unstable against one.", "The hull is built from a list of measured and predicted phases of these elements, in the same method. Most of those were relaxed by a learned potential and then loosely by DFT, which in a few left the potential's cell as it was.", "The energies of the metals with a U, and of O₂, F₂ and Cl₂, each have a shift that is fitted to measured formation enthalpies.", "A label such as Br1 counts that element's sites, in the structure's order.", "The formation energy is relative to fcc Ce, Fe's fitted energy and solid Br₂.", "Our list of phases has no other structure of this formula, so none was compared.", "r²SCAN leaves the 4f electron of trivalent Ce at the Fermi level, which can make an insulator a metal. A partly filled 4f shell has several states in r²SCAN, and a calculation can end in one that is up to 0.1 eV per atom above the lowest.", "Its gap is called direct or indirect in the zone of the magnetic cell, which is twice as large as the crystal's primitive cell and folds its bands.", "Beside the open 4f shell of trivalent Ce, Eu or Yb, the gap in r²SCAN+U+rVV10 usually opens at the 4f levels, and was 4 to 8 times too narrow in our tests on five oxides.", "r²SCAN+U+rVV10 can choose the wrong magnetic order, or give one to a crystal that really has none.", "The moment on Ce is the spin alone, without the orbital moment, which opposes the spin and is usually larger."], "caution": "Some of these results are doubtful; see the notes after them.", "values": {"formation_energy_eV_per_atom": -1.156, "energy_above_hull_meV_per_atom": 106, "band_gap_eV": 0.65, "gap_is_direct": true, "least_direct_gap_eV": 0.65, "density_g_per_cm3": 4.22, "volume_Å3_per_atom": 31.9, "magnetic_order": "antiferromagnetic", "kind_of_order_is_decided_in_this_method": true, "net_moment_μB_per_formula_unit": 0.0, "dimensions_of_bonding": 1, "is_polar": false, "nearest_neighbours_Å": {"Fe–Br": 2.32, "Ce–Br": 2.81}, "neighbours": {"Ce": "6 Br (4 at 2.81 and 2 at 2.84 Å) [CeBr₆ octahedron]", "Fe": "4 Br (1 at 2.32, 1 at 2.48 and 2 at 2.49 Å) [FeBr₄ tetrahedron, angles 102 to 114°]", "Br1": "1 Fe at 2.48 Å and 1 Ce at 2.84 Å", "Br2": "1 Fe at 2.32 Å", "Br3": "1 Fe at 2.49 Å and 1 Ce at 2.81 Å"}, "shortest_distances_of_other_pairs_Å": {"Ce–Fe": 3.52}, "lowest_mixture_of_other_formulas": [{"formula": "CeBr3", "space_group": "P6_3/m", "share_of_atoms": 0.364, "formation_energy_eV_per_atom": -2.185, "structure_is_from": "the Materials Project"}, {"formula": "FeBr3", "space_group": "R-3", "share_of_atoms": 0.364, "formation_energy_eV_per_atom": -0.658, "structure_is_from": "the Materials Project"}, {"formula": "FeBr2", "space_group": "P-3m1", "share_of_atoms": 0.273, "formation_energy_eV_per_atom": -0.838, "structure_is_from": "the Materials Project"}], "energy_above_that_mixture_meV_per_atom": 106}, "structure": {"cell": {"a": 13.714, "b": 7.885, "c": 6.492, "beta": 91.27}, "sites": [["Ce", "2a", 0, 0, 0], ["Fe", "4i", 0.1812, 0, 0.6243], ["Br", "4i", 0.1748, 0, 0.2419], ["Br", "4i", 0.342, 0, 0.745], ["Br", "8j", 0.0834, 0.2451, 0.7443]], "relaxed_in": "r²SCAN+U+rVV10 (U = 2.5 eV on Fe)", "before_relaxation": {"source": "a calculated one from the Alexandria database", "space_group": "C2/m", "cell": {"a": 12.448, "b": 10.427, "c": 6.613, "beta": 93.68}, "sites": [["Ce", "2a", 0, 0, 0], ["Fe", "4i", 0.2008, 0, 0.647], ["Br", "4i", 0.1927, 0, 0.2761], ["Br", "4i", 0.3764, 0, 0.7749], ["Br", "8j", 0.1011, 0.1875, 0.7564]]}}, "notes_on_the_results": {"notes": ["The crystal's relaxation moved far from the starting structure.", "Through its 6 Br, Ce shares edges with 2 Fe, and corners with 2 Fe. Through its 4 Br, Fe shares an edge with 1 Ce, and a corner with 1 Ce.", "The strongest bonds, judged by their lengths, form chains, and the shortest contact between those is Br–Br at 3.87 Å.", "Occupations of the d shells' natural orbitals, out of 1 for each spin, with U = 2.5 eV on Fe: Fe, majority 1.00 × 3, 0.99 × 2 and minority 0.88, 0.14, 0.12, 0.10, 0.05.", "The electrons with a U may settle in several states, and this is the lowest that a search found in this cell."]}, "run_times": {"relaxation_and_ground_state": ["The learned potential PET-OMat, first guess at the structure, which DFT may not use (11 atoms): 9 s on 4 vCPUs (AMD EPYC).", "r²SCAN+U+rVV10 single point, 4 runs (11 atoms): from 1.8 min (30 k-points, spin-polarised) to 3.2 min (24 k-points, spin-polarised) on 4 vCPUs (Intel Xeon), summing to 8.7 min.", "r²SCAN+U+rVV10 single point, 23 runs (spin-polarised): from 17 s (11 atoms, 50 k-points, light settings) to 2.8 min (11 atoms, 64 k-points, light settings) on 16 vCPUs, summing to 22 min.", "r²SCAN+U+rVV10 search for the lowest filling of the orbitals, 2 runs (9 k-points, spin-polarised, light settings): 1.9 min (11 atoms) and 2.1 min (22 atoms) on 4 vCPUs (Intel Xeon).", "r²SCAN+U+rVV10 relaxation, 5 runs (spin-polarised): from 74 s (11 atoms, 50 k-points, 2 steps) to 4.2 min (11 atoms, 48 k-points, 18 steps) on 16 vCPUs, summing to 12 min.", "r²SCAN+U+rVV10 single point with band energies, 2 runs (22 atoms, 72 k-points, spin-polarised): 1.8 min (bands at 24 k-points) and 4.4 min (bands at 85 k-points) on 16 vCPUs (Intel Xeon).", "Together these used 11 vCPU-hours."]}}